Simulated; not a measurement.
{"material": "amorphous SiO₂/largely crystalline HfO₂ with an oxide layer of Hg", "family": "dipole layers between amorphous silica and largely crystalline hafnia", "design": {"dopant": "Hg", "codopant": null, "share": 50}, "added_cations_1e14_per_cm2": {"Hg": 7.26}, "method": "Learned potentials made this structure. NEP89 quenched the two films, and PET-MAD relaxed them, and then, with every mass set to 25 u, melted the middle of the stack at 5000 K, held it at 3200 K for 4.5 ps, cooled it to 1400 K in 9 ps and then to 100 K, and relaxed it. r²SCAN at 500 eV (PAW, Γ point, dipole correction) then relaxed it for up to 12 steps, towards 0.12 eV/Å. Atoms tagged 0 stayed where the potentials put them, and those tagged 2 moved as one body. The undoped stacks' and crystalline oxides' values were calculated beforehand in the DFT code, with the same PAW files. A threshold shift is the vacuum step of a blank, which is the same stack with a layer of HfO₂, less this stack's.", "check_against_measurements": "This method missed its check: for six elements, differences between mean shifts were 0.32 V off, where 0.25 was allowed and predicting no change gives 0.44. That supports a large change's direction, and not its size. The other quantities are unchecked. No measured shift was compared for Hg.", "limits": "There is no silicon channel, gate metal or fixed charge, and the layer was put at the interface by hand. The potentials have no explicit long-range electrostatics. PET-MAD's energies favour large dipoles more than r²SCAN's do, so it probably exaggerates differences between layers. The slab's free faces can set its gap. The melt's height is fixed by an assumed volume for each oxide, which the added thickness mostly repeats.", "note": "This is one small glass. Its step scatters from glass to glass by 0.6 to 1.2 V, depending on the layer, so only the mean of many is a prediction. A state's shares are as the DFT code divides it among the atoms, and another division would give other shares.", "zero_of_the_shifts": "The blank only adds HfO₂ to HfO₂, which should shift nothing, yet its vacuum step lies 0.26 ± 0.05 V from that of the stack with no layer, for an unknown cause. So the zero of these shifts is unsure by about that much, and those from the blank were mostly more negative than the measured ones.", "r2SCAN": {"vacuum_step_hafnia_less_silica_eV": 0.002, "slab_gap_eV": 0.826, "highest_filled_state_shares": {"O": 0.8, "Si": 0.0, "Hf": 0.02, "Hg": 0.18}, "lowest_empty_state_shares": {"O": 0.45, "Si": 0.0, "Hf": 0.02, "Hg": 0.53}, "threshold_shift_V": -0.978, "largest_force_left_eV_per_angstrom": 0.692, "dopants": {"Hg": {"effective_coordination_number": 2.22, "oxygen_bond_angstrom": 2.047, "share_of_its_oxygens_on_Si": 0.33, "share_of_its_oxygens_on_Hf": 0.58}}, "Si_O_Si_bridges": 46, "oxygens_on_one_Si": 4, "O_O_bonds": 0}, "structure_from_the_learned_potentials": {"cell_angstrom": [10.5, 10.5, 29.0], "elements": "O O O O O O Si O Si Si Si O O O O O Si Si Si O O O O O O Si Si Si O O O Si O O O O Si O O O O Si O O O O Si Si O O Si Si O O Si O O O O O Si Si Si Si O O O Si O O O Si O O Hf O O Hf O Hf O O O Hf O Hf O O O O Hf O Hf Hf Hf Hf O O O O O O Hf O O O Hf O Hf O O O O Hf O O Hf Hf O O O Hf O O Hf O Hf O O O Hf Hf O O O Hf Hf O O O O Hf O O Hg O Hg O Hg O O Hg Hg O Hg O O O Hg Hg", "tags": "1011100110110100010100100110001000010111100100001000111100111110010101012111221222212211122121112112112221111211222212122112211221112212211122211111111111111111", "positions_angstrom": [[7.512, 2.524, 9.655], [5.072, 6.774, 6.39], [5.118, 6.93, 9.92], [7.575, 4.396, 11.346], [0.893, 7.994, 11.915], [7.881, 7.636, 6.052], [1.552, 8.604, 6.395], [6.73, 8.378, 13.665], [4.554, 5.476, 9.532], [4.148, 9.952, 6.227], [8.623, 0.48, 11.589], [3.645, 5.148, 10.806], [2.979, 3.093, 6.297], [3.874, 1.377, 12.761], [3.766, 5.393, 8.119], [9.77, 1.144, 8.484], [4.413, 2.364, 6.528], [6.357, 9.303, 12.397], [8.202, 1.289, 8.888], [5.815, 4.476, 9.359], [1.189, 4.68, 7.878], [5.832, 3.13, 6.22], [2.074, 10.205, 12.03], [2.469, 7.542, 7.259], [9.342, 5.638, 5.331], [0.728, 6.457, 11.536], [3.64, 0.089, 11.798], [9.357, 4.074, 5.778], [6.7, 7.83, 8.244], [0.802, 9.751, 7.258], [1.058, 6.438, 9.925], [0.252, 5.694, 8.74], [4.373, 0.968, 5.68], [9.897, 6.681, 7.739], [2.63, 5.498, 5.796], [7.881, 6.642, 10.131], [3.447, 0.871, 8.681], [9.248, 1.967, 11.782], [0.688, 9.83, 9.838], [5.351, 2.854, 11.296], [9.731, 5.924, 11.873], [7.42, 2.819, 6.5], [1.883, 1.278, 8.498], [3.704, 3.978, 13.087], [0.444, 3.66, 5.69], [4.423, 2.023, 8.116], [1.805, 4.212, 6.422], [0.62, 0.262, 8.498], [9.076, 3.073, 18.294], [3.784, 10.035, 7.82], [9.432, 7.019, 6.199], [6.34, 7.835, 6.666], [4.74, 9.557, 12.364], [9.653, 4.791, 9.58], [6.598, 7.553, 9.822], [1.736, 5.596, 12.441], [8.34, 2.939, 5.092], [7.462, 1.465, 7.433], [4.19, 6.602, 13.027], [3.83, 0.42, 10.209], [3.867, 2.798, 11.987], [8.679, 5.402, 10.749], [3.362, 5.422, 12.397], [3.541, 6.37, 6.844], [8.438, 3.956, 7.176], [8.155, 0.144, 10.033], [2.795, 9.296, 5.522], [6.544, 3.519, 10.446], [5.598, 9.187, 6.102], [9.832, 9.974, 12.059], [0.24, 7.899, 5.655], [0.745, 9.503, 11.425], [7.754, 3.074, 21.89], [0.81, 6.696, 18.21], [2.211, 6.611, 19.744], [4.888, 8.44, 16.423], [7.753, 10.076, 21.89], [3.915, 1.321, 22.387], [8.909, 1.292, 20.23], [1.25, 6.57, 23.482], [7.797, 1.323, 23.847], [10.282, 6.572, 22.088], [10.281, 3.072, 22.09], [7.56, 3.098, 19.721], [2.544, 4.82, 23.858], [1.25, 3.07, 23.483], [1.091, 8.343, 20.042], [4.72, 1.38, 16.402], [4.437, 4.873, 16.356], [7.797, 4.822, 23.845], [6.504, 3.069, 23.477], [3.62, 8.351, 20.235], [9.167, 4.821, 22.375], [2.391, 3.083, 19.853], [4.909, 4.86, 18.433], [7.42, 10.088, 19.786], [0.104, 1.32, 23.903], [1.144, 4.669, 19.652], [3.645, 1.309, 20.27], [5.358, 1.319, 23.908], [6.389, 1.388, 20.008], [7.298, 0.164, 12.483], [1.25, 10.069, 23.483], [0.103, 4.822, 23.904], [2.504, 6.574, 21.901], [3.665, 4.842, 20.254], [10.108, 4.973, 18.338], [8.922, 4.849, 20.23], [4.924, 1.345, 18.496], [10.28, 10.07, 22.092], [3.54, 10.099, 18.287], [6.373, 8.299, 20.012], [5.028, 10.07, 22.095], [6.504, 6.569, 23.476], [2.545, 1.324, 23.859], [5.357, 8.319, 23.908], [4.904, 8.315, 18.485], [9.167, 1.321, 22.375], [0.783, 9.956, 18.201], [2.502, 3.075, 21.9], [7.755, 6.574, 21.89], [7.461, 6.546, 19.744], [3.56, 6.605, 18.326], [2.545, 8.323, 23.857], [3.917, 8.32, 22.385], [8.904, 8.289, 20.22], [10.069, 8.298, 18.506], [5.357, 4.82, 23.908], [7.796, 8.322, 23.844], [8.785, 6.548, 18.199], [2.209, 10.072, 19.729], [10.013, 1.137, 18.356], [0.103, 8.319, 23.905], [5.028, 3.07, 22.095], [6.394, 4.799, 19.98], [6.504, 10.069, 23.477], [9.168, 8.32, 22.374], [8.743, 10.049, 18.279], [1.14, 1.517, 19.559], [6.064, 6.563, 18.209], [5.029, 6.569, 22.093], [3.915, 4.82, 22.386], [2.502, 10.076, 21.901], [6.029, 10.1, 18.293], [8.23, 8.46, 15.02], [6.664, 8.703, 10.925], [0.671, 2.427, 11.442], [2.578, 2.77, 10.979], [0.964, 9.65, 15.651], [6.147, 3.096, 18.166], [3.578, 3.074, 18.314], [4.577, 7.111, 14.962], [9.034, 2.507, 15.407], [10.304, 1.299, 16.363], [2.429, 4.624, 16.347], [7.536, 3.506, 14.548], [0.465, 4.34, 16.648], [9.774, 8.417, 16.263], [5.98, 2.595, 15.416], [3.475, 10.236, 15.726]]}, "structure_after_r2SCAN": {"cell_angstrom": [10.5, 10.5, 29.0], "elements": "O O O O O O Si O Si Si Si O O O O O Si Si Si O O O O O O Si Si Si O O O Si O O O O Si O O O O Si O O O O Si Si O O Si Si O O Si O O O O O Si Si Si Si O O O Si O O O Si O O Hf O O Hf O Hf O O O Hf O Hf O O O O Hf O Hf Hf Hf Hf O O O O O O Hf O O O Hf O Hf O O O O Hf O O Hf Hf O O O Hf O O Hf O Hf O O O Hf Hf O O O Hf Hf O O O O Hf O O Hg O Hg O Hg O O Hg Hg O Hg O O O Hg Hg", "tags": "1011100110110100010100100110001000010111100100001000111100111110010101012111221222212211122121112112112221111211222212122112211221112212211122211111111111111111", "positions_angstrom": [[7.481, 2.502, 9.661], [5.072, 6.774, 6.39], [5.087, 6.947, 9.897], [7.572, 4.385, 11.339], [0.857, 8.014, 11.909], [7.881, 7.636, 6.052], [1.552, 8.604, 6.395], [6.63, 8.446, 13.601], [4.56, 5.482, 9.521], [4.148, 9.952, 6.227], [8.586, 0.494, 11.567], [3.643, 5.136, 10.782], [2.979, 3.093, 6.297], [3.77, 1.467, 12.735], [3.766, 5.393, 8.119], [9.77, 1.144, 8.484], [4.413, 2.364, 6.528], [6.277, 9.371, 12.336], [8.202, 1.289, 8.888], [5.829, 4.496, 9.347], [1.189, 4.68, 7.878], [5.832, 3.13, 6.22], [2.005, 10.253, 12.065], [2.469, 7.542, 7.259], [9.342, 5.638, 5.331], [0.712, 6.472, 11.533], [3.557, 0.16, 11.794], [9.357, 4.074, 5.778], [6.7, 7.83, 8.244], [0.802, 9.751, 7.258], [1.052, 6.438, 9.925], [0.252, 5.694, 8.74], [4.373, 0.968, 5.68], [9.897, 6.681, 7.739], [2.63, 5.498, 5.796], [7.846, 6.681, 10.192], [3.447, 0.871, 8.681], [9.216, 1.978, 11.754], [0.674, 9.845, 9.848], [5.314, 2.862, 11.264], [9.726, 5.914, 11.869], [7.42, 2.819, 6.5], [1.883, 1.278, 8.498], [3.708, 4.062, 13.048], [0.444, 3.66, 5.69], [4.423, 2.023, 8.116], [1.805, 4.212, 6.422], [0.62, 0.262, 8.498], [8.348, 4.157, 17.88], [3.784, 10.035, 7.82], [9.432, 7.019, 6.199], [6.34, 7.835, 6.666], [4.668, 9.647, 12.354], [9.623, 4.816, 9.566], [6.565, 7.573, 9.822], [1.733, 5.632, 12.438], [8.34, 2.939, 5.092], [7.462, 1.465, 7.433], [4.179, 6.731, 12.893], [3.784, 0.452, 10.214], [3.82, 2.885, 11.937], [8.657, 5.417, 10.749], [3.364, 5.508, 12.357], [3.541, 6.37, 6.844], [8.438, 3.956, 7.176], [8.158, 0.127, 10.012], [2.795, 9.296, 5.522], [6.531, 3.526, 10.438], [5.598, 9.187, 6.102], [9.779, 9.986, 12.062], [0.24, 7.899, 5.655], [0.697, 9.521, 11.433], [7.005, 4.183, 21.502], [0.081, 7.76, 17.91], [1.477, 7.677, 19.394], [3.75, 9.304, 15.935], [7.005, 11.184, 21.503], [3.167, 2.43, 22.0], [8.155, 2.402, 19.828], [0.501, 7.679, 23.095], [7.049, 2.432, 23.46], [9.533, 7.681, 21.701], [9.532, 4.18, 21.703], [6.816, 4.211, 19.342], [1.796, 5.929, 23.471], [0.502, 4.179, 23.095], [0.369, 9.459, 19.677], [3.984, 2.66, 15.947], [3.68, 5.865, 16.012], [7.048, 5.931, 23.458], [5.756, 4.178, 23.089], [2.888, 9.469, 19.818], [8.419, 5.93, 21.987], [1.647, 4.178, 19.492], [4.153, 5.952, 18.084], [6.692, 11.164, 19.366], [-0.645, 2.429, 23.515], [0.389, 5.715, 19.24], [2.918, 2.393, 19.864], [4.609, 2.428, 23.521], [5.648, 2.463, 19.59], [7.231, 0.227, 12.426], [0.502, 11.178, 23.095], [-0.645, 5.93, 23.517], [1.755, 7.683, 21.514], [2.908, 5.934, 19.859], [9.354, 6.098, 17.957], [8.162, 5.971, 19.783], [4.185, 2.463, 18.151], [9.531, 11.179, 21.704], [2.796, 11.215, 17.853], [5.601, 9.407, 19.605], [4.28, 11.179, 21.708], [5.756, 7.678, 23.088], [1.796, 2.432, 23.472], [4.608, 9.428, 23.52], [4.141, 9.382, 18.143], [8.419, 2.43, 21.988], [0.092, 11.108, 17.861], [1.754, 4.184, 21.512], [7.006, 7.683, 21.502], [6.732, 7.668, 19.339], [2.822, 7.678, 17.966], [1.796, 9.432, 23.469], [3.168, 9.429, 21.998], [8.135, 9.412, 19.812], [9.414, 9.409, 18.18], [4.609, 5.929, 23.52], [7.048, 9.431, 23.457], [8.067, 7.714, 17.764], [1.517, 11.181, 19.382], [9.289, 2.288, 18.093], [-0.646, 9.428, 23.517], [4.28, 4.179, 21.708], [5.644, 5.92, 19.573], [5.756, 11.178, 23.09], [8.419, 9.429, 21.987], [8.064, 11.175, 17.859], [0.389, 2.609, 19.279], [5.321, 7.682, 17.776], [4.28, 7.678, 21.706], [3.167, 5.929, 21.999], [1.754, 11.185, 21.513], [5.284, 11.172, 17.817], [8.175, 8.93, 14.792], [6.569, 8.78, 10.863], [0.628, 2.455, 11.403], [2.522, 2.837, 10.944], [0.488, 11.22, 15.594], [5.413, 4.19, 17.784], [2.838, 4.152, 17.937], [4.081, 7.756, 14.65], [8.627, 3.762, 15.093], [9.987, 2.596, 16.073], [1.659, 5.681, 15.993], [7.063, 4.78, 14.397], [-0.33, 5.535, 16.201], [9.662, 9.474, 15.95], [5.486, 3.799, 15.143], [3.63, 11.226, 15.453]]}, "run_times": ["melt and quench of 2 cells with the learned potential PET-MAD, 64 runs (160 atoms): 2,447 to 7,797 s each on 4 vCPUs (AMD EPYC, Intel Xeon).", "r²SCAN relaxation, 121 runs (160 atoms): 114 to 1,939 s each on 16 vCPUs (AMD EPYC, Intel Xeon).", "HSE06 single point, 3 runs (160 atoms): 553 to 1,151 s each on 16 vCPUs (AMD EPYC, Intel Xeon)."]}